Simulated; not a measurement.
{"material": "amorphous In₅₆Sn₃₇Ge₇ oxide", "nominal_atomic_percent": {"Ge": 2.57, "In": 20.59, "O": 63.24, "Sn": 13.6}, "how_its_cells_were_made": "The learned potential PET-MAD-S 1.6 cooled 6 melts of about 99 atoms (starting temperature 3600 to 3800 K) at 79 to 84 K/ps, with its pressure corrected to DFT's, to 45% of their starting temperature, and then to 300 K in a few ps. VASP, in r²SCAN+rVV10 without spin, then relaxed each glass's atoms and volume at 0 K. Springs kept the hot anions from pairing. So fast a quench leaves more disorder than a real glass has, and the composition may really crystallise or unmix.", "cell": "Number 5 of 6. One cell's values scatter about the glass's.", "atoms_in_the_cell": {"Ge": 3, "In": 20, "O": 62, "Sn": 13}, "structure": {"method": "A learned potential's quench, last relaxed in r²SCAN+rVV10 by our DFT code.", "cubic_cell_side_angstrom": 10.818, "positions_angstrom": {"Ge": [[0.39, 7.86, 5.49], [10.78, 2.75, 6.63], [6.13, 3.25, 1.95]], "In": [[6.52, 9.18, 4.94], [8.21, 3.64, 4.03], [4.63, 5.91, 10.69], [5.18, 2.09, 9.75], [7.54, 2.36, 6.81], [0.5, 10.42, 8.08], [10.22, 2.43, 9.84], [9.83, 5.29, 0.94], [5.77, 6.44, 3.06], [3.11, 3.53, 1.44], [7.48, 0.25, 1.61], [0.54, 4.85, 4.4], [10.24, 10.01, 0.16], [1.38, 10.19, 3.74], [4.53, 1.16, 4.03], [9.1, 7.88, 3.16], [8.06, 6.4, 6.07], [3.38, 7.6, 4.98], [9.2, 0.13, 5.17], [2.6, 8.33, 9.57]], "O": [[3.46, 4.47, 7.44], [0.8, 10.23, 1.65], [3.45, 4.2, 10.2], [9.39, 6.88, 10.37], [6.81, 0.77, 10.31], [10.44, 9.04, 4.33], [8.72, 3.91, 10.48], [4.09, 5.65, 1.86], [2.92, 0.82, 5.67], [8.98, 5.84, 7.9], [1.43, 3.19, 5.53], [3.35, 9.61, 0.3], [6.67, 6.01, 10.24], [10.73, 0.95, 3.9], [1.82, 4.7, 2.73], [8.19, 6.5, 1.84], [3.12, 0.05, 2.8], [8.02, 1.83, 4.92], [1.24, 2.97, 8.03], [5.68, 7.83, 1.2], [5.76, 3.63, 0.32], [9.48, 1.23, 0.83], [1.85, 9.04, 5.44], [6.71, 4.59, 2.92], [3.73, 1.71, 0.35], [7.46, 2.2, 2.34], [7.83, 0.3, 6.99], [9.41, 2.83, 7.9], [1.51, 2.16, 1.64], [7.2, 4.41, 5.78], [8.51, 9.25, 1.11], [4.05, 1.51, 8.05], [4.75, 2.9, 5.63], [5.62, 10.75, 2.38], [7.34, 7.23, 4.25], [4.96, 8.39, 3.76], [0.49, 8.73, 9.62], [0.53, 4.19, 10.48], [1.58, 6.51, 5.17], [10.5, 8.41, 7.06], [6.23, 5.95, 7.59], [10.74, 0.92, 6.54], [8.06, 9.94, 3.71], [4.34, 7.29, 9.17], [0.88, 0.77, 9.97], [2.5, 9.85, 8.13], [4.65, 5.93, 4.87], [7.33, 8.49, 9.35], [4.46, 8.48, 6.53], [2.66, 8.15, 2.81], [9.9, 6.6, 4.98], [9.87, 3.84, 5.51], [0.04, 6.72, 2.17], [6.47, 3.29, 8.35], [1.24, 6.3, 8.24], [7.33, 8.32, 6.7], [9.9, 3.88, 2.7], [4.61, 2.8, 2.76], [9.41, 10.63, 9.16], [5.5, 9.98, 8.36], [2.31, 6.61, 10.79], [5.44, 0.04, 5.5]], "Sn": [[5.2, 4.73, 6.32], [3.01, 2.61, 6.67], [7.56, 7.6, 0.31], [2.03, 6.51, 1.93], [7.66, 4.78, 9.05], [7.45, 10.44, 8.8], [4.05, 10.5, 7.0], [10.34, 7.17, 8.67], [1.93, 4.66, 9.06], [10.51, 2.01, 2.31], [2.26, 0.48, 0.7], [4.35, 9.26, 2.03], [5.79, 7.93, 7.98]]}}, "density": {"method": "The volume that VASP's r²SCAN+rVV10 gave after the learned potential's quench.", "known_error": "It was 4% from the measured density (root mean square) in 45 oxide glasses and dense films.", "g_per_cm3": 6.62}, "thermal_conductivity": {"method": "Calculated by the harmonic theory of Allen and Feldman, in r²SCAN+rVV10 without spin, by our plane-wave PAW DFT code. That relaxed the cell's atoms again at its volume, to 0.003 eV/Å, and found its force constants by perturbation theory, at 500 eV and Γ. They were interpolated to 4×4×4 wavevectors, with the long-ranged forces of the Born charges. A mode's diffusivity sums its couplings to the others by the heat flux, and we gave that sum's delta function a Gaussian's standard deviation of 1 meV, which is four spacings of the lower half of the modes. The modes have Bose–Einstein statistics, and the structure is frozen at every temperature. Anharmonicity, the long free paths of sound waves, any electrons' heat and a film's interfaces are left out.", "known_error": "It usually reads low, and it failed its check on films. For about 55 bulk oxide glasses at room temperature, it gave a median 0.8 of the measured value, and 0.65 to 1.1 for eight in ten. About a quarter of those were measured as diffusivities, which we multiplied by our own heat capacities. For 19 oxide and nitride films the median was 0.8 too, but that range was 0.5 to 1.6, and it predicted the changes between one laboratory's films no better than assuming none. In–Zn and In–Ga–Zn oxides read 0.45 to 0.75, and no oxide of Hf or Zr could be checked. Other temperatures are nearly unchecked, and the cold values can be much lower still, as Si₃N₄'s was at 100 K.", "cautions": ["Some of these results are doubtful; see the notes after them."], "at_300_k_w_per_m_k": 0.777, "along_x_y_and_z_at_300_k_w_per_m_k": [0.811, 0.755, 0.765], "by_temperature_w_per_m_k": {"100 K": 0.436, "150 K": 0.572, "200 K": 0.666, "250 K": 0.731, "300 K": 0.777, "400 K": 0.833, "500 K": 0.864, "600 K": 0.882}, "notes_on_the_results": {"cautions": ["In this cell, the Bragg reflections are near or over our limit for a glass, so there may be some crystalline order."]}}, "dielectric_response": {"method": "Perturbation theory in r²SCAN+rVV10 by our DFT code, on a shifted 2×2×2 mesh, with the ions' part from the harmonic modes at Γ. One soft mode can dominate that part in a cell.", "known_error": "These weren't themselves checked against measurements. In 356 oxide cells both constants were a median 2% above those of a method in VASP, whose static constant erred by about 25% against measured oxides. That one was 1.6 to 1.8 times too high for five of nine films with much La or Zr, and only 0.4 to 0.6 of the four highest measured constants, those of Nb₂O₅, SrTa₂O₆, LaLuO₃ and a bismuth borate.", "electronic_dielectric_constant": 4.29, "static_dielectric_constant": 15.1, "mean_born_charges_e": {"Ge": 3.49, "In": 3.38, "O": -2.09, "Sn": 3.95}}, "run_times": ["r²SCAN+rVV10 relaxation, perturbation theory with a field and Allen–Feldman sums in our DFT code (98 atoms): 690 s on 16 vCPUs (AMD EPYC)."]}